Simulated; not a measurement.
{"formula": "UTe2Br2", "space_group": "P-1", "property": "refractive index and optical absorption", "method": {"name": "r²SCAN+rVV10 by independent particles, moved to HSE06's gap, without excitons, local fields, phonons or spin–orbit coupling", "program": "dft", "known_error": "We have no test on magnets, and in our tests on 54 other crystals with direct gaps over 1.2 eV, it missed the refractive index measured below the gap by 3% on average."}, "notes": ["Spin–orbit coupling, which is left out, splits a partly filled f shell, and may change the gap and this spectrum markedly.", "The onsets share the error of HSE06's gap. We have no test on such magnets, and in our tests on four magnetic dioxides of actinides HSE06 missed the measured gap by 0.3 eV on average.", "The remaining notes are on the crystal's structure and ground state.", "A partly filled 5f shell has several states in r²SCAN, and a calculation can end in one that is up to 0.1 eV per atom above the lowest, with another gap and another ranking of the magnetic orders.", "The ground state's moments on uranium are the spins alone, without the orbital moments that spin–orbit coupling brings. The real moments on uranium, and their order, may be quite different, or they may vanish.", "r²SCAN puts the filled 5f levels of uranium too high and the empty ones too low, so the real gap may be much wider than r²SCAN's, as it was by 1.5 to 2 eV in our tests of three dioxides.", "r²SCAN+rVV10 can choose the wrong magnetic order, or give one to a crystal that really has none."], "caution": "Some of these results are doubtful; see the notes after them.", "structure": {"cell": {"a": 7.257, "b": 7.825, "c": 7.801, "alpha": 67.9, "beta": 67.41, "gamma": 62.08}, "sites": [["U", "2i", 0.1474, 0.2002, 0.0006], ["Te", "2i", 0.1071, 0.5865, 0.6574], ["Te", "2i", 0.2659, 0.4647, 0.1333], ["Br", "2i", 0.1715, 0.9867, 0.7578], ["Br", "2i", 0.4051, 0.8684, 0.2419]], "relaxed_in": "r²SCAN+rVV10", "starting_structure": "a calculated one from the Alexandria database"}, "values": {"refractive_index_at_long_wavelengths": 2.58, "electronic_permittivity": 6.67, "refractive_index_at_589_nm": 2.85, "refractive_index_at_589_nm_by_polarisation": {"nearly perpendicular to the ac plane": 2.51, "at 5° from c": 2.83, "at 22° from a": 3.2}, "birefringence_at_long_wavelengths": 0.237, "birefringence_at_589_nm": 0.687, "abbe_number": null, "onset_of_direct_absorption_at_1_per_μm_eV": 1.53, "onset_above_band_gap_eV": 0.07, "onset_of_direct_absorption_at_10_per_μm_eV": 1.7, "direct_absorption_at_589_nm_per_μm": 9.3, "efficiency_of_an_ideal_solar_cell_0.5_μm_thick_by_direct_absorption_percent": 29.3}, "ground_state": {"method": "r²SCAN+rVV10", "program": "dft", "energy_above_hull_meV_per_atom": 32, "magnetic_order": "antiferromagnetic"}, "notes_on_the_results": {"notes": ["Every transition is moved up by 0.71 eV, which makes the least direct gap 1.53 eV, as in HSE06. The band gap in HSE06 is 1.46 eV, and without phonons nothing is absorbed between the two.", "The transition across r²SCAN+rVV10's least direct gap is weak: its Kane energy 2|p|²/m is 0.05 eV, as a mean over polarisations. The first transition at that point whose mean Kane energy is 1 eV or more lies 3.02 eV higher.", "Some polarisation reaches 1 per μm at 1.53 eV, and at 1.61 eV all of them do, a spread of 0.09 eV. The first polarisation lies at 36° from b and the last at 23° from a, 86° apart.", "Up to 9 eV, the mean ε₂, smoothed by 0.1 eV, has 5 peaks, of which the lowest in energy and the most prominent are 3.5 at 1.8 eV, 3.8 at 3.1 eV, 8.4 at 4.5 eV and 5.8 at 6.1 eV.", "Light of 589 nm lies above the direct gap, so the index there is the real part of a complex one, which we haven't tested and which can change fast with the wavelength. The mean index rises by 0.4917 from 656 to 486 nm, for an Abbe number of 3.7, which doesn't count, since the crystal absorbs at or near those wavelengths.", "Sunlight (AM1.5G) offers 30.4 mA/cm² above the band gap of 1.46 eV, of which a film 500 nm thick on a mirror, with no reflection at its front, absorbs 27.4 by direct transitions. With only the radiative loss of a perfect absorber with that gap, a film's efficiency would be 29.3%.", "In a magnet one shift for all transitions is crude, and those within an ion's own shell, which colour many such crystals, are missing. Local fields would lower the index and the absorption most for light polarised perpendicular to its layers. In our tests on four layered semiconductors, that index less the one within the layers was 0.2 to 0.6 too high, so a large birefringence may be half the real one, and a small one many times too small or of the wrong sign. With uranium, spin–orbit coupling could lower the edge by anything from almost nothing to about 1.2 eV, and no value from this spectrum is corrected for that. If p, d or f levels of uranium and Te form a band edge, spin–orbit coupling mixes them, which can brighten a weak or forbidden transition, though not one that parity forbids, and can shrink the spread between polarisations. r²SCAN+rVV10 misplaces the f levels of uranium, so the transitions from or to them are unreliable."]}, "run_times": {"this_property": ["HSE06 single point with band energies, 2 runs (20 atoms, 18 k-points, bands at 8 k-points, spin-polarised): 25 to 32 min each on 32 vCPUs (Intel Xeon).", "PBEsol+U single point, 2 runs (20 atoms, 4 k-points, spin-polarised): 61 s to 3.1 min each on 4 vCPUs (Intel Xeon).", "PBEsol+U search for the lowest filling of the orbitals (20 atoms, 4 k-points, spin-polarised, light settings): 1.7 min on 4 vCPUs (Intel Xeon).", "r²SCAN+rVV10 single point with independent-particle optics, 2 runs (20 atoms, 72 k-points, spin-polarised): 5.0 min (1 k-point for the optics, 82 empty bands) and 93 min (167 empty bands, k·p interpolation between the k-points) on 16 vCPUs (Intel Xeon).", "Together these used 57 vCPU-hours."]}}